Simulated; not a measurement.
{"formula": "CsErCdTe3", "space_group": "Cmcm", "property": "self-trapping of a carrier as a small polaron", "of": {"carrier": "electron"}, "method": {"name": "r²SCAN+rVV10 supercell at one k-point, searched from several distortions in PBEsol, with the carrier's self-interaction avoided by taking its energy from an orbital of the distorted, neutral cell and its forces from a run with a twentieth of it", "program": "VASP 6.6.1, with our DFT code for the permittivities", "known_error": "In 34 cases in oxides and halides, of which only three were free holes, it agreed with measurement on whether a carrier traps itself."}, "notes": ["A starting distortion around a single atom was calculated for Er, and for no other element. The 4f shell of Er is frozen, so the electron can't go into it here. If it does in the real crystal, it is trapped more deeply.", "Only a few of the crystal's bonds and sites were distorted, so a trap elsewhere isn't ruled out.", "The values leave out spin–orbit coupling.", "The remaining notes are on the crystal's structure and ground state.", "Er is calculated as trivalent, with its 4f electrons held in the core, so their moment and levels are left out. Its PAW file is pslibrary's, regenerated with an added f projector that was set by agreement with VASP.", "The gap in r²SCAN+rVV10 is typically 20 to 30% too narrow, by our tests.", "With spin–orbit coupling a gap in r²SCAN+rVV10 is usually too narrow, so it needn't be nearer the real one than the gap without.", "The ground state's values with spin–orbit coupling are our DFT code's without it, plus the changes that VASP finds in r²SCAN, since our DFT code can't add it with our PAW files that hold 4f electrons in the core."], "caution": "The crystal's structure or ground state is in some doubt; see the notes after the results.", "values": {"trapping_energy_eV": 0.0}, "structure": {"cell": {"a": 4.465, "b": 16.732, "c": 11.707}, "sites": [["Cs", "4c", 0, 0.2511, 0.25], ["Er", "4a", 0, 0, 0], ["Cd", "4c", 0, 0.5416, 0.25], ["Te", "4c", 0, 0.9362, 0.25], ["Te", "8f", 0, 0.3762, 0.5435]], "relaxed_in": "r²SCAN+rVV10", "starting_structure": "a measured one from the Crystallography Open Database"}, "ground_state": {"method": "r²SCAN+rVV10", "program": "our DFT code", "energy_above_hull_meV_per_atom": 0, "magnetic_order_without_4f_moments": "none"}, "notes_on_the_results": {"notes": ["The supercell has 48 atoms, and its images lie 10.7 Å apart. In that cell, at one mean-value k-point, away from Γ, VASP relaxed one starting distortion with PBEsol, in which it never bound the electron, and then that one with r²SCAN+rVV10. In r²SCAN+rVV10, at that k-point, the undistorted cell's lowest empty orbital is 78% on Er, 13% on Te and 7% on Cd, counting only what lies within spheres about the atoms, which would miss much of it if it is s-like.", "No self-trapped electron was found. From the likeliest starting structure it spread too far to count as localised in both functionals, even when the forces that it exerts on the atoms were artificially increased. So the trapping energy is given as 0. A large polaron, wider than the cell, isn't ruled out.", "The remaining notes are on the crystal's structure and ground state.", "The ground state's band edges weren't searched for again with spin–orbit coupling, so its gap with that may be too wide."]}, "run_times": {"this_property": ["Our DFT code, r²SCAN single point, 2 runs (12 atoms): 7 s (24 k-points) and 13 s (120 k-points) on 4 vCPUs (AMD EPYC).", "Our DFT code, r²SCAN single point with band energies (12 atoms, 24 k-points, bands at 48 k-points): 9 s on 16 vCPUs (AMD EPYC).", "Our DFT code, r²SCAN single point with band energies (12 atoms, 24 k-points, bands at 8 k-points): 7 s on 4 vCPUs (AMD EPYC).", "Our DFT code, r²SCAN DFPT Γ-point phonons, permittivity and Born charges with their ground state (12 atoms, 48 k-points, 256-point k-mesh for the field's response in a reduced basis): 13 min on 16 vCPUs (Intel Xeon).", "pydefect, finite-size charge corrections: 3 s on 4 vCPUs (AMD EPYC)."]}}